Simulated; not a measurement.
{"formula": "C10H8BrNO2", "space_group": "P-1", "property": "band gap under pressure", "method": {"name": "r²SCAN+rVV10, from cells of slightly less and more volume with the shape and atoms relaxed, at 0 K", "program": "dft", "known_error": "In our tests of r²SCAN on nine mostly stiff crystals without moments, the gap's dE/d ln V was on average 1.0 eV from the measured one and its dE/dP 7 meV per GPa, though a soft crystal's error per GPa can be many times that."}, "notes": ["Its molecules, chains or layers are only weakly bound to one another, so the modulus, and any slope per GPa, is rough.", "The remaining notes are on the crystal's structure and ground state.", "In a crystal of molecules, the gap in r²SCAN+rVV10 was typically 35 to 45% narrower than by G₀W₀ in our tests."], "values": {"gap_slope_with_pressure_meV_per_GPa": -152, "gap_slope_with_log_volume_eV": 2.05, "least_direct_gap_slope_with_log_volume_eV": 2.03, "hydrostatic_bulk_modulus_GPa": 13.5}, "structure": {"cell": {"a": 5.573, "b": 9.665, "c": 9.687, "alpha": 116.5, "beta": 92.76, "gamma": 100.35}, "sites": [["C", "2i", 0.0261, 0.2775, 0.2109], ["C", "2i", 0.0203, 0.1866, 0.732], ["C", "2i", 0.0444, 0.4417, 0.7278], ["C", "2i", 0.0557, 0.6722, 0.2234], ["C", "2i", 0.0736, 0.4285, 0.201], ["C", "2i", 0.1958, 0.156, 0.6321], ["C", "2i", 0.2048, 0.8419, 0.8879], ["C", "2i", 0.2193, 0.4086, 0.625], ["C", "2i", 0.2367, 0.4685, 0.116], ["C", "2i", 0.2869, 0.2654, 0.5791], ["H", "2i", 0.0114, 0.2965, 0.3305], ["H", "2i", 0.0557, 0.8984, 0.2285], ["H", "2i", 0.1791, 0.218, 0.1788], ["H", "2i", 0.2591, 0.047, 0.593], ["H", "2i", 0.3038, 0.6636, 0.0647], ["H", "2i", 0.2986, 0.4916, 0.5836], ["H", "2i", 0.3578, 0.4007, 0.0446], ["H", "2i", 0.391, 0.0513, 0.9403], ["O", "2i", 0.2292, 0.976, 0.88], ["O", "2i", 0.3576, 0.8184, 0.9666], ["N", "2i", 0.2279, 0.6146, 0.13], ["Br", "2i", 0.4846, 0.7916, 0.5669]], "relaxed_in": "r²SCAN+rVV10", "starting_structure": "a measured one from the Crystallography Open Database"}, "ground_state": {"method": "r²SCAN+rVV10", "program": "dft", "energy_above_hull_meV_per_atom": 243, "band_gap_eV": 3.02, "magnetic_order": "none"}, "notes_on_the_results": {"notes": ["With 2% less and more volume (steps of 0.02 in ln V), and the shape and atoms relaxed, the pressure changes by +0.29 and −0.25 GPa, which is a bulk modulus of 13.5 GPa. Each 1% of volume changes a by 0.46%, b by 0.15% and c by 0.38%, and the angles too.", "The r²SCAN+rVV10 gap changes by −42 meV when squeezed and by +40 meV when stretched, so dE/d ln V is 2.05 eV and dE/dP is −152.0 meV per GPa.", "The least direct gap changes by −42 meV when squeezed and by +40 meV when stretched, so its dE/d ln V is 2.03 eV and its dE/dP is −150.6 meV per GPa.", "The remaining notes are on the crystal's structure and ground state.", "Its volume ends 6% smaller than in the measured structure from which it began. The calculation leaves out thermal and zero-point expansion."]}, "run_times": {"this_property": ["r²SCAN+rVV10 relaxation in a fixed cell, 11 runs (44 atoms, 96 k-points): from 34 s (1 step) to 2.7 min (10 steps) on 16 vCPUs (Intel Xeon), summing to 16 min.", "r²SCAN+rVV10 single point with band energies, 3 runs (44 atoms): from 19 s (36 k-points, bands at 50 k-points) to 40 s (24 k-points, bands at 80 k-points) on 16 vCPUs (Intel Xeon), summing to 83 s.", "Together these used 4.7 vCPU-hours."]}}